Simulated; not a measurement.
{"formula": "Li3TeSe3Cl", "space_group": "R3m", "property": "effective masses", "method": {"name": "r²SCAN+rVV10 without spin–orbit coupling or phonons, as the bare bands' conductivity masses, averaged over each edge's carriers at 300 K", "program": "The DFT code and BoltzTraP2 26.3.1", "known_error": "In our tests against HSE06 with spin–orbit coupling, r²SCAN's mean masses were 8% off for the electrons of 12 semiconductors and 13% off for the holes of nine, which were mostly too light."}, "notes": ["A carrier's mass is the harmonic mean over directions.", "The distance to the next band is the least at one k-point, among the states within 0.1 eV of the edge.", "Spin–orbit coupling on its heavy atoms can change the masses markedly.", "Coordinates of k are in the reciprocal axes of the conventional cell.", "The remaining notes are on the crystal's structure and ground state.", "The gap in r²SCAN+rVV10 is typically 20 to 30% too narrow, by our tests."], "values": {"electron_mass_mₑ": 0.42, "electron_masses_by_direction_mₑ": {"in the ab plane": 0.33, "along c": 0.94}, "electron_density_of_states_mass_mₑ": 0.71, "effective_density_of_conduction_states_at_300_K_per_cm3": 1.5e+19, "conduction_bottom_at": "near k = (0, 0, 0.79)", "distance_to_the_next_conduction_band_eV": 0.8, "hole_mass_mₑ": 1.2, "hole_masses_by_direction_mₑ": {"in the ab plane": 0.96, "along c": 2.3}, "hole_density_of_states_mass_mₑ": 1.2, "effective_density_of_valence_states_at_300_K_per_cm3": 3.3e+19, "valence_top_at": "zone-boundary point k = (0, 0, 1.5)", "distance_to_the_next_valence_band_eV": 0.29}, "structure": {"cell": {"a": 7.832, "c": 11.418}, "sites": [["Li", "9b", 0.1683, 0.8317, 0], ["Te", "3a", 0, 0, 0.6579], ["Se", "9b", 0.1678, 0.8322, 0.2263], ["Cl", "3a", 0, 0, 0.9906]], "relaxed_in": "r²SCAN+rVV10", "starting_structure": "a calculated one, made by putting other elements into a structure from the Materials Project or the Crystallography Open Database and relaxing it with the learned potential PET-OMat"}, "ground_state": {"method": "r²SCAN+rVV10", "program": "dft", "energy_above_hull_meV_per_atom": 47, "magnetic_order": "none"}, "run_times": {"this_property": ["r²SCAN+rVV10 single point with band energies, 2 runs (8 atoms, 50 k-points): 11 s (bands at 44 k-points) and 12 s (bands at 1 k-point) on 4 vCPUs (Intel Xeon).", "r²SCAN+rVV10 single point with band energies, 4 runs (8 atoms, 50 k-points): from 11 s (bands at 127 k-points) to 22 s (bands at 320 k-points) on 16 vCPUs (Intel Xeon), summing to 69 s.", "BoltzTraP2, band interpolation and Boltzmann transport (8 atoms, 5 bands, 304 irreducible k-points): 4 s on 4 vCPUs (AMD EPYC).", "Together these used 20 vCPU-minutes."]}}